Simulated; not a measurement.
{"material": "amorphous Si₅₉Ge₂₄Al₁₇ oxide", "nominal_atomic_percent": {"Al": 5.83, "Ge": 8.23, "O": 65.69, "Si": 20.24}, "how_its_cells_were_made": "The learned potential PET-MAD-S 1.6 cooled 6 melts of about 99 atoms (starting temperature 3800 to 4400 K) at 84 to 96 K/ps, with its pressure corrected to DFT's, to 45% of their starting temperature, and then to 300 K in a few ps. VASP, in r²SCAN+rVV10 without spin, then relaxed each glass's atoms and volume at 0 K. Springs kept the hot anions from pairing. So fast a quench leaves more disorder than a real glass has, and the composition may really crystallise or unmix.", "cell": "Number 6 of 6. One cell's values scatter about the glass's.", "atoms_in_the_cell": {"Al": 4, "Ge": 9, "O": 64, "Si": 20}, "structure": {"method": "A learned potential's quench, last relaxed in r²SCAN+rVV10 by our DFT code.", "cubic_cell_side_angstrom": 11.447, "positions_angstrom": {"Al": [[10.42, 10.94, 6.21], [2.5, 7.31, 5.15], [10.4, 2.94, 1.97], [3.19, 10.57, 4.9]], "Ge": [[0.1, 10.1, 3.99], [1.74, 10.8, 7.69], [8.78, 7.21, 8.03], [0.66, 7.76, 7.98], [4.81, 9.03, 6.89], [10.61, 4.3, 10.66], [6.07, 10.7, 3.33], [7.61, 10.28, 7.3], [6.61, 6.49, 6.15]], "O": [[5.04, 1.92, 0.74], [0.88, 4.15, 10.26], [4.5, 9.59, 8.49], [5.96, 1.54, 8.98], [2.89, 11.24, 6.48], [10.8, 9.63, 2.49], [10.43, 0.07, 4.41], [5.81, 5.07, 5.67], [9.55, 1.47, 2.32], [3.37, 8.81, 10.68], [8.42, 4.43, 5.04], [4.58, 3.52, 10.16], [7.01, 0.54, 11.2], [5.6, 10.98, 1.69], [4.31, 5.35, 3.1], [7.72, 11.32, 3.6], [7.38, 7.25, 4.82], [0.15, 11.41, 7.41], [0.64, 2.83, 1.61], [4.16, 3.32, 4.97], [2.41, 11.01, 9.3], [8.77, 11.27, 6.56], [5.48, 4.6, 0.9], [6.56, 2.6, 5.81], [2.63, 6.25, 10.75], [10.06, 6.54, 4.65], [9.74, 3.71, 0.5], [11.19, 6.22, 10.74], [8.76, 3.0, 7.19], [3.58, 8.79, 5.55], [6.14, 10.07, 6.37], [4.7, 11.15, 4.26], [11.06, 9.41, 5.52], [10.98, 7.05, 2.18], [1.3, 6.24, 8.57], [3.05, 3.58, 0.92], [9.92, 8.46, 0.33], [2.21, 3.85, 3.49], [3.11, 5.72, 5.33], [10.28, 4.18, 3.18], [8.55, 1.79, 9.47], [1.73, 7.39, 3.62], [11.02, 4.71, 5.79], [1.01, 7.12, 6.16], [5.46, 7.42, 7.08], [1.41, 5.42, 1.67], [9.65, 4.26, 9.23], [7.01, 3.89, 9.04], [6.55, 6.53, 2.37], [1.81, 7.92, 1.09], [6.16, 8.96, 3.35], [4.57, 11.12, 10.74], [7.41, 10.79, 8.95], [8.59, 8.15, 2.61], [8.94, 7.15, 9.75], [10.45, 6.96, 7.36], [8.4, 8.72, 7.37], [4.8, 3.47, 7.58], [8.87, 1.93, 4.8], [4.36, 7.05, 1.04], [1.79, 9.0, 7.66], [11.24, 8.46, 9.41], [1.77, 10.47, 3.89], [7.82, 5.99, 7.33]], "Si": [[3.09, 7.56, 0.18], [9.07, 0.8, 3.68], [5.17, 5.88, 1.85], [7.17, 7.72, 3.28], [5.31, 3.59, 6.05], [7.27, 0.79, 9.64], [5.52, 0.42, 0.38], [9.9, 4.86, 4.53], [5.56, 3.12, 8.96], [8.13, 2.98, 5.72], [1.81, 3.86, 1.92], [1.15, 6.92, 2.21], [3.44, 4.59, 4.24], [3.7, 10.15, 9.8], [11.05, 6.33, 5.92], [4.53, 3.4, 0.34], [8.48, 3.24, 8.74], [10.32, 7.66, 10.46], [1.3, 5.72, 10.08], [10.03, 8.32, 1.95]]}}, "density": {"method": "The volume that VASP's r²SCAN+rVV10 gave after the learned potential's quench.", "known_error": "It was 4% from the measured density (root mean square) in 45 oxide glasses and dense films.", "g_per_cm3": 2.6}, "thermal_conductivity": {"method": "Calculated by the harmonic theory of Allen and Feldman, in r²SCAN+rVV10 without spin, by our plane-wave PAW DFT code. That relaxed the cell's atoms again at its volume, to 0.003 eV/Å, and found its force constants by perturbation theory, at 500 eV and Γ. They were interpolated to 4×4×4 wavevectors, with the long-ranged forces of the Born charges. A mode's diffusivity sums its couplings to the others by the heat flux, and we gave that sum's delta function a Gaussian's standard deviation of 1.4 meV, which is four spacings of the lower half of the modes. The modes have Bose–Einstein statistics, and the structure is frozen at every temperature. Anharmonicity, the long free paths of sound waves, any electrons' heat and a film's interfaces are left out.", "known_error": "It usually reads low, and it failed its check on films. For about 55 bulk oxide glasses at room temperature, it gave a median 0.8 of the measured value, and 0.65 to 1.1 for eight in ten. About a quarter of those were measured as diffusivities, which we multiplied by our own heat capacities. For 19 oxide and nitride films the median was 0.8 too, but that range was 0.5 to 1.6, and it predicted the changes between one laboratory's films no better than assuming none. In–Zn and In–Ga–Zn oxides read 0.45 to 0.75, and no oxide of Hf or Zr could be checked. Other temperatures are nearly unchecked, and the cold values can be much lower still, as Si₃N₄'s was at 100 K.", "at_300_k_w_per_m_k": 0.735, "along_x_y_and_z_at_300_k_w_per_m_k": [0.742, 0.581, 0.883], "by_temperature_w_per_m_k": {"100 K": 0.411, "150 K": 0.545, "200 K": 0.632, "250 K": 0.691, "300 K": 0.735, "400 K": 0.794, "500 K": 0.832, "600 K": 0.856}}, "dielectric_response": {"method": "Perturbation theory in r²SCAN+rVV10 by our DFT code, on a shifted 2×2×2 mesh, with the ions' part from the harmonic modes at Γ. One soft mode can dominate that part in a cell.", "known_error": "These weren't themselves checked against measurements. In 356 oxide cells both constants were a median 2% above those of a method in VASP, whose static constant erred by about 25% against measured oxides. That one was 1.6 to 1.8 times too high for five of nine films with much La or Zr, and only 0.4 to 0.6 of the four highest measured constants, those of Nb₂O₅, SrTa₂O₆, LaLuO₃ and a bismuth borate.", "electronic_dielectric_constant": 2.26, "static_dielectric_constant": 4.42, "mean_born_charges_e": {"Al": 2.64, "Ge": 3.15, "O": -1.61, "Si": 3.2}}, "run_times": ["r²SCAN+rVV10 relaxation, perturbation theory with a field and Allen–Feldman sums in our DFT code (97 atoms): 452 s on 16 vCPUs (AMD EPYC)."]}